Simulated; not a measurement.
{"formula": "VF4", "space_group": "C2/m", "property": "magnetic ground state among collinear orders", "method": {"name": "r²SCAN+U+rVV10 (U = 1 eV on V)", "program": "dft", "known_error": "On oxides and halides with a U in our tests, it told rightly whether a magnet has a net moment or is an antiferromagnet in 158 of 184, missed measured ordered moments by 0.3 μB on average, and gave an order to 10 of 11 that really have none. Its competing phases and elements may have used any of our builds. Put on one zero, their energies agreed within 0.13 meV per atom in nine of ten, but about one magnetic run in fifty ended in another state."}, "notes": ["The moments are spins alone, and a site's is that within a sphere whose radius is about 0.4 of its atom's shortest bond.", "A label such as F1 counts that element's sites, in the structure's order.", "In our tests on five chlorides and bromides, the gap in r²SCAN with a U was up to 1.5 eV too narrow. We have tested no fluoride, whose gap may be several eV too narrow.", "A U can give moments to a compound with one d electron that really has none, as it does the metal SrVO₃, and VO₂, whose ions really pair."], "caution": "Some of these results are doubtful; see the notes after them.", "structure": {"cell": {"a": 9.806, "b": 3.018, "c": 4.617, "beta": 116.52}, "sites": [["V", "2a", 0, 0, 0], ["F", "4i", 0.1174, 0, 0.4125], ["F", "4i", 0.3882, 0, 0.051]], "relaxed_in": "r²SCAN+U+rVV10 (U = 1 eV on V)", "starting_structure": "a calculated one from the Materials Project"}, "values": {"magnetic_order": "ferromagnetic", "kind_of_order_is_decided_in_this_method": false, "net_moment_μB_per_formula_unit": 1.0, "magnetisation_T": 0.19, "site_moments_μB": {"V": 0.77, "F1": -0.05}, "list_of_orders": [{"order": "spins opposed in none of the V–V pairs at 3.02 Å, none at 4.62 Å and all at 5.13 Å", "energy_meV_per_magnetic_atom": 0.0}, {"order": "spins opposed in none of the V–V pairs at 3.02 Å, none at 4.62 Å and half at 5.13 Å", "energy_meV_per_magnetic_atom": 0.0}, {"order": "spins opposed in none of the V–V pairs at 3.02 Å, all at 4.62 Å and all at 5.13 Å", "energy_meV_per_magnetic_atom": 0.0}, {"order": "parallel spins", "energy_meV_per_magnetic_atom": 0}, {"order": "spins opposed in all of the V–V pairs at 3.02 Å, none at 4.62 Å and half at 5.13 Å", "energy_meV_per_magnetic_atom": 10.2}]}, "ground_state": {"method": "r²SCAN+U+rVV10", "program": "dft", "energy_above_hull_meV_per_atom": 52}, "notes_on_the_results": {"notes": ["By their coarse meshes of k-points, the list's energies can be several meV off.", "The crystal's relaxation began in space group P2_1/c with 20 atoms in the primitive cell, and ended within 0.03 Å of the higher symmetry of space group C2/m.", "The crystal lies 52 meV per atom above another structure of this formula, a measured one (COD 1539645) in space group P2_1/c.", "The magnetic order is undecided, since the lowest states are too close to rank with confidence. One of them has opposed spins and no net moment, and the values are for another.", "This is the lowest state found from 20 collinear starts. The list's distances and energies, per V, are from rougher runs with fewer k-points, on the structure relaxed from parallel spins. With the two compared states relaxed and with the full k-points, the best other state lies within 0.1 meV per V of it. In the rougher runs, an opposed order at 0.0 meV per V has a gap in r²SCAN+U+rVV10 that is 0.05 eV wider than parallel spins'. The list leaves out further states, from 0.0 up.", "The electrons with a U may settle in several states, and this is the lowest that a search found in this cell."]}}